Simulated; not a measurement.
{"formula": "RbAg2AsSe4", "space_group": "I222", "property": "band gap", "method": {"name": "HSE06, without phonons or spin–orbit coupling, but for the values that name the coupling", "program": "dft", "known_error": "In our tests on 80 compounds of Cu or Ag, HSE06 missed the measured gap by 0.35 eV on average, and was usually too narrow."}, "notes": ["The change that spin–orbit coupling makes to the gap is from HSE06 made self-consistent with it.", "Coordinates of k are in the reciprocal axes of the conventional cell."], "structure": {"cell": {"a": 6.932, "b": 7.406, "c": 8.528}, "sites": [["Rb", "2a", 0, 0, 0], ["Ag", "4j", 0, 0.5, 0.1819], ["As", "2c", 0, 0, 0.5], ["Se", "8k", 0.1918, 0.1882, 0.3448]], "relaxed_in": "r²SCAN+rVV10", "starting_structure": "a calculated one from the Alexandria database"}, "values": {"band_gap_eV": 0.73, "gap_type": "direct", "valence_top_at": "zone-boundary point k = (0, 0, 1)", "conduction_bottom_at": "zone-boundary point k = (0, 0, 1)", "least_direct_gap_eV": 0.73, "band_gap_with_spin_orbit_eV": 0.74, "least_direct_gap_with_spin_orbit_eV": 0.74}, "ground_state": {"method": "r²SCAN+rVV10", "program": "dft", "energy_above_hull_meV_per_atom": 21, "band_gap_eV": 0.13, "magnetic_order": "none"}, "run_times": {"this_property": ["HSE06 single point, 3 runs (8 atoms): from 9 s (45 k-points) to 30 s (4×4×4 k-mesh) on 16 vCPUs, summing to 59 s.", "HSE06 single point with band energies, 3 runs (8 atoms): from 19 s (45 k-points, bands at 2 k-points) to 38 s (45 k-points, bands at 4 k-points) on 16 vCPUs (Intel Xeon), summing to 91 s.", "r²SCAN+SOC single point with band energies (8 atoms, 4×4×4 k-mesh, with a search for the band edges over many further k-points): 16 s on 16 vCPUs (Intel Xeon).", "HSE06+SOC single point with band energies, 2 runs (8 atoms, 45 k-points): 89 s (bands at 4 k-points) and 1.9 min (bands at 1 k-point) on 32 vCPUs.", "r²SCAN single point, 2 runs (8 atoms): 16 s (45 k-points) and 20 s (192 k-points) on 4 vCPUs (Intel Xeon).", "r²SCAN single point with band energies, 2 runs (8 atoms, 108 k-points): 29 s (bands at 4 k-points) and 45 s (bands at 95 k-points) on 4 vCPUs (Intel Xeon).", "Together these used 2.7 vCPU-hours."]}}